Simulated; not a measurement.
{"step": "Si2Cl6* → 2 SiCl3*", "covered_by": "F*, 8 in the cell, or 5.1 a nm²", "face": "IrSi(011)", "about": "Part of a network of reactions for the thermal atomic layer deposition of IrSi on itself. The slab was cut from the crystal at rev-vdW-DF2's lattice (a = 5.556, b = 3.295, c = 6.265 Å), and is 7.4 Å thick, with its lowest 50% of atoms held and Si outermost. In rev-vdW-DF2 it had the lowest surface energy, by only 1 to 3%, of 38 endings of 9 low-index faces that aren't polar, each in its smallest cell, at chemical potentials midway between those of the film's equilibria with its two neighbouring solids. In rev-vdW-DF2's tests of this slab with Cl, CO and an adatom, a finer k-mesh than the energies' moved an energy of adsorption by up to 0.03 eV (1.6%), and more held layers by 0.07 eV (4.1%), where the percentages are of those energies' mean size.", "method": "Plane-wave PAW DFT in our DFT code. rev-vdW-DF2 made the structures and vibrations, from starts that learned potentials proposed, and r²SCAN+rVV10, optB88-vdW and RPBE are single points on those structures. optB88-vdW is close kin to rev-vdW-DF2, so their agreement shows little. RPBE has no dispersion, so it binds large fragments too weakly, to the slab and to each other. A star marks what is adsorbed. Energies are electronic, with no zero-point energy unless they say so. PET-MAD ran with D3 dispersion. The slab is Ir48Si48, with its lowest 48 atoms held, in a cell of 1.57 nm² by 27.5 Å, with a dipole correction. Its k-mesh is 2×2 shifted for structures and 2×2 shifted for energies, which are extrapolated from a Gaussian smearing of 0.2 eV. Each energy had a search for lower electronic states. rev-vdW-DF2's also tested for a magnet, and the other methods have spin only where it found one. In a bond or a structure the slab's atoms are marked (s) and the layer's (l), and z is from the slab's highest atom under the layer alone. Atoms count as bonded within 1.22 times the sum of their covalent radii plus 0.1 Å, and hollows of different stacking aren't told apart. Wavenumbers are with the slab held still, so by the reduced mass the stretch of a bond to one of its atoms is too low, by up to about half where that atom is much the lighter. The layer is held still too, so the stretch of a heavy atom's bond to one of its light atoms can be several times too low. The layer's copies are spectators, and whatever the equation names is added to them. Every structure has that same count, which stay whole on the slab but are arranged anew, and its energy is taken against the layer alone, as its own search arranged it, which needn't be the lowest way. What is added can squeeze the spectators into the rest of a small cell, which can cost more than on a wide face at this coverage. Only a metal atom that is added, bare or in a complex, may bond to spectators, and not if one of its ligands is their like. Any other bond to one counts as another species, and so as another step. Whether such a layer would form, or last at a process's temperature, isn't tested here. Each reactant and product is at its lowest found, in a cell of its own with the whole layer. But Si2Cl6* was sought by landing the free molecule, so a lower form may lie behind a barrier. A path may pass through such a form, and the values still count from the given one.", "the_layer_alone_in_rev-vdW-DF2": {"copies_by_their_bonds": {"F to 1 Si": 8}}, "search": "The learned potential PET-MAD began 36 scans and 80 guesses with the bonds half made, and refined the lowest. DFT tried 1 of its lowest paths, and a lower one may exist. Moves between sites, of the spectators too, are taken to be faster than the step.", "known_errors": ["Against 15 barriers of small molecules on Ru, Rh, Ir and NiAl, derived from measurements (three are those of functionals that match molecular beams, one of them RPBE), the mean absolute error was 0.41 eV (46% of the mean size) in rev-vdW-DF2, 0.50 (55%) in r²SCAN+rVV10, 0.35 (39%) in optB88-vdW and 0.16 (18%) in RPBE. On average rev-vdW-DF2 put the 7 from the gas 0.56 eV (77%) too low, the 5 splittings on the surface 0.29 eV (31%) too low and the 3 recombinations 0.28 eV (22%) too high. In rev-vdW-DF2, 29 differences between them of over 0.2 eV (0.87 on average) were 58% off, and 86% had the right sign. So rev-vdW-DF2 missed our pass mark (0.2 eV and 25%, with differences under 50% off and 85% right in sign). RPBE met it. Trends between faces are barely tested. No measured case had a halogen, a precursor or a large ligand, or was on Mo or a silicide.", "That check is of clean faces. Among spectators only two values were checked, water's binding among O on Ru and CO's barrier to burning among O on Rh (with 0.44 of a layer, against the measured 0.5), and the mean absolute error was 0.18 eV (20% of the mean size) in rev-vdW-DF2, 0.33 (37%) in r²SCAN+rVV10, 0.18 (21%) in optB88-vdW and 0.27 (30%) in RPBE. These are too few for a pass.", "A lower arrangement may exist. A fragment that is no step's reactant has seldom had such a start.", "Of 161 random states and tops on covered faces, a search twice as long from another seed found one lower by over 0.1 eV for 29 (18%), by 1.12 eV at most, and only a higher one for 25. It found one for 1 of the 2 that had none.", "In 14 random cases with no spin in the narrower cells, VASP's r²SCAN+rVV10 gave the saddles' heights over their two ends within 0.008 eV of this program's on average (1.0% of their mean size), and 0.04 eV at worst."], "outcome": "On the lowest proposed path DFT couldn't converge this step's saddle, so the barrier is only an estimate, which may be too high or too low. The top is no stationary point: DFT relaxed it with its reacting coordinates held where PET-MAD's path was highest, and with springs on any other bond within the adsorbate that was about to part. Its distances from the slab were held too, as a first relaxation slid away from that point or was otherwise unsound. ", "in_rev-vdW-DF2": {"apart": {"Si2Cl6*": "no bond to the slab"}, "at_the_top": {"bonds_to_the_slab_Å": {"Cl4–Ir(s)": [2.57]}, "own_bonds_Å": {"Cl1–Si2": 2.08, "Si2–Cl3": 2.04, "Si2–Cl4": 2.17, "Si5–Cl6": 2.03, "Si5–Cl7": 2.04, "Si5–Cl8": 2.03}, "bader_charge_e": 0.17, "bader_charges_e": {"Cl1": -0.7, "Si2": 1.9, "Cl3": -0.67, "Cl4": -0.6, "Si5": 2.27, "Cl6": -0.67, "Cl7": -0.69, "Cl8": -0.67}, "work_function_eV": {"the_layer_alone": 6.68, "with_it": 6.1}, "wavenumbers_cm-1": "85i 23 35 41 45 58 77 80 86 99 104 129 151 170 180 184 201 243 362 406 471 540 579 605", "to_the_nearest_spectators_Å": ["Cl3–F(l) 2.85", "Cl3–F(l) 2.89", "Cl7–F(l) 3.01"]}}, "notes": ["The clean face's top is no saddle.", "In RPBE the reactant lies above the free molecule at this structure, so barriers and rates from that state mean little there."], "run_times": ["a search for a fragment's layers with the learned potential PET-MAD (120 atoms): 2,787 s on 16 vCPUs (AMD EPYC).", "anneals by molecular dynamics, and relaxations with a learned potential, and not DFT (104 atoms): 129 s on one shared H100.", "relaxations with a learned potential, and not DFT (104 atoms): 2 s on one shared H100.", "rev-vdW-DF2 relaxation of a slab in our DFT code, 2 runs (104 atoms): 118 to 241 s each on 16 vCPUs (AMD EPYC, Intel Xeon).", "rev-vdW-DF2 single point on a slab in our DFT code, with a search for lower electronic states, 4 runs (104 to 112 atoms): 58 to 383 s each on 16 vCPUs (AMD EPYC, Intel Xeon).", "a search for a fragment's poses with the learned potential PET-MAD (104 atoms): 406 s on 16 vCPUs (AMD EPYC).", "a search for a step's saddles with the learned potential PET-MAD, 2 runs (104 to 112 atoms): 2,722 to 3,505 s each on 16 vCPUs (AMD EPYC, Intel Xeon).", "a search for a fragment's poses among spectators with the learned potential PET-MAD (112 atoms): 390 s on 16 vCPUs (Intel Xeon).", "rev-vdW-DF2 search for a saddle and its ends in our DFT code, with the learned potential PET-MAD choosing the steps (112 atoms): 11,391 s on 16 vCPUs (Intel Xeon).", "r²SCAN+rVV10 single point on a slab in our DFT code, with a search for lower electronic states, 2 runs (104 to 112 atoms): 242 to 303 s each on 16 vCPUs (Intel Xeon).", "optB88-vdW single point on a slab in our DFT code, with a search for lower electronic states, 2 runs (104 to 112 atoms): 48 to 88 s each on 16 vCPUs (AMD EPYC, Intel Xeon).", "RPBE single point on a slab in our DFT code, with a search for lower electronic states, 2 runs (104 to 112 atoms): 39 to 61 s each on 16 vCPUs (Intel Xeon).", "rev-vdW-DF2 relaxation of a held top in our DFT code, with the learned potential PET-MAD choosing the steps (112 atoms): 104 s on 16 vCPUs (AMD EPYC).", "rev-vdW-DF2 force constants of an adsorbate by finite differences in our DFT code, 2 runs (112 atoms): 842 to 1,004 s each on 16 vCPUs (Intel Xeon)."]}